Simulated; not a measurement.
{"formula": "CsTlVCl6", "space_group": "C2", "property": "orbital make-up of the electronic states", "method": {"name": "r²SCAN+U+rVV10 (U = 1 eV on V), with Löwdin's projections of the states", "program": "our DFT code", "known_error": "In our tests on eleven compounds of Cr to Ni, VASP's U, which acts on other orbitals than our DFT code's, gave the d states 1 to 9 points more of the valence edge, in one made the lowest empty state another band's, and moved the d states' centre up by up to 0.4 eV and the anion's p down by up to 0.6 in the five where those were compared, while another choice of orbitals often changes a share by 10 to 60% of itself."}, "notes": ["Our DFT code projects the states on free atoms' orbitals, made orthogonal by Löwdin's method, and our own script averages over energy, so counts and shares are approximate.", "A shell's centre is the mean energy of the middle 80% of its filled states, over all its element's atoms, and its marks are the means around their 10% and 90% points. Its count includes its share of the bonds, so a formally empty shell has one too.", "Energies are from the valence-band top, and states are counted down to −17 eV. A shell may have gaps between its marks, so its centre is a mean and needn't be a level. Weight in a distant band can pull a mark far out, and the centre too.", "The U lowers the filled states of the shell that it acts on and raises the empty ones, so these figures depend on its size.", "The shares of the highest filled and the lowest empty state are means over any states that are degenerate with them. Those within 0.3 eV can differ, since a flatter band nearby can outweigh that state.", "The rest of the states lies in shells that aren't named, such as most elements' outer s, or in no orbital, as between the atoms. Most metals' empty p shells aren't projected on, so their neighbours' counts and shares take in part of that weight.", "The empty d shell of Cs isn't projected on, so the other atoms' shares take in part of that weight.", "These states are calculated without spin–orbit coupling, which would split Cs 5p and Tl 6p.", "The remaining notes are on the crystal's structure and ground state.", "In our tests on five chlorides and bromides, the gap in r²SCAN with a U was up to 1.5 eV too narrow.", "r²SCAN+U+rVV10 can choose the wrong magnetic order, or give one to a crystal that really has none.", "A U can give moments to a compound with one d electron that really has none, as it does the metal SrVO₃, and VO₂, whose ions really pair.", "With a U, an order of the d orbitals can distort a crystal far more than it really does."], "caution": "The crystal's structure or ground state is in some doubt; see the notes after the results.", "structure": {"cell": {"a": 8.026, "b": 10.474, "c": 6.823, "beta": 95.42}, "sites": [["Cs", "2a", 0, 0, 0], ["Tl", "2b", 0, 0.7393, 0.5], ["V", "2b", 0, 0.3367, 0.5], ["Cl", "4c", 0.1565, 0.4943, 0.6692], ["Cl", "4c", 0.1655, 0.1869, 0.6712], ["Cl", "4c", 0.1799, 0.3338, 0.2471]], "relaxed_in": "r²SCAN+U+rVV10 (U = 1 eV on V)", "starting_structure": "a calculated one from the Alexandria database"}, "values": {"filled_shells": {"Cs 5p": {"electrons_per_atom": 6.0, "centre_eV": -6.9, "lower_mark_eV": -6.9, "upper_mark_eV": -6.6}, "Tl 6s": {"electrons_per_atom": 1.9, "centre_eV": -3.19, "lower_mark_eV": -4.8, "upper_mark_eV": -0.3}, "Tl 6p": {"electrons_per_atom": 0.8, "centre_eV": null, "lower_mark_eV": null, "upper_mark_eV": -1.1}, "V 3d": {"electrons_per_atom": 3.3, "centre_eV": -2.74, "lower_mark_eV": null, "upper_mark_eV": -0.3}, "Cl 3p": {"electrons_per_atom": 5.4, "centre_eV": -2.1, "lower_mark_eV": -3.7, "upper_mark_eV": -0.7}}, "shares_within_0.3_eV_of_the_valence_band_top_percent": {"Cl 3p": 57, "V 3d": 26, "Tl 6s": 15, "Tl 6p": 1, "the rest": 1}, "shares_within_0.3_eV_of_the_conduction_band_bottom_percent": {"V 3d": 74, "Cl 3p": 22, "Tl 6s": 1, "Tl 6p": 1, "the rest": 1}, "shares_of_the_highest_filled_state_percent": {"Cl 3p": 57, "V 3d": 22, "Tl 6s": 19, "Tl 6p": 1, "the rest": 1}, "shares_of_the_lowest_empty_state_percent": {"V 3d": 80, "Cl 3p": 17, "Tl 6p": 2, "the rest": 1}, "other_spins_edge_below_the_valence_band_top_eV": 0.14, "other_spins_edge_above_the_conduction_band_bottom_eV": 0.9, "top_and_bottom_have_opposite_spins": false}, "ground_state": {"method": "r²SCAN+U+rVV10", "program": "our DFT code", "energy_above_hull_meV_per_atom": 114, "magnetic_order": "ferromagnetic", "kind_of_order_is_decided_in_this_method": false}, "notes_on_the_results": {"notes": ["Part of Tl 6p lies far down, among the s bands, which pull its lower mark down to −14.7 eV, and can pull its centre too, which comes out at −5.28 eV, so neither is given as a value.", "Part of V 3d lies far down, among the s bands, which pull its lower mark down to −5.9 eV, so that isn't given as a value.", "The highest energy at which Cs 5p holds most of the states is −6.84 eV, and the next band begins 2.00 eV above that.", "The remaining notes are on the crystal's structure and ground state.", "The crystal's relaxation moved far from the starting structure.", "The crystal's relaxation began in space group P312 with 9 atoms in the primitive cell, and didn't keep that symmetry.", "The magnetic order is undecided, since the lowest states are too close to rank with confidence.", "The electrons with a U may settle in several states, and this is the lowest that a search found in this cell."]}, "run_times": {"this_property": ["Our DFT code, r²SCAN+U+rVV10 single point with density of states (9 atoms, 5×5×5 k-mesh, 648-point k-mesh for the density of states, spin-polarised): 89 s on 16 vCPUs (Intel Xeon)."]}}